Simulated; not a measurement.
{"formula": "YMnCo3B", "space_group": "P6/mmm", "property": "magnetocrystalline anisotropy and orbital moments", "method": {"name": "r²SCAN with spin–orbit coupling, in the projected form, by second variation, summed by tetrahedra, without the spins' canting", "program": "dft", "known_error": "On 20 ferromagnetic metals in our tests, given their measured structures and orders, it had the measured easy direction for 16 and the anisotropy constant within a factor of two for 10, but another order can reverse its sign. r²SCAN has no unique form for spins that can tilt. On 60 random magnets with small cells, in the DFT code but with smearing, older PAW data and coarser k-meshes, the spin–orbit part in its multicollinear form, which we trust less, differed from the projected form's by a median of 21%, and had the other sign for 6."}, "notes": ["In the calculated order, spins are parallel out to 2.55 Å, and opposed in all of the Co–Co pairs at 2.85 Å and in none of the Mn–Mn pairs at 2.94 Å. The real crystal's pattern can be another.", "The anisotropy is for 0 K, and includes the dipolar energy. We haven't tested the orbital moments against measurements.", "An element's sites are numbered as they come in the structure.", "The remaining notes are on the crystal's structure and ground state.", "r²SCAN puts the magnetic metals Cr, Fe and Co too low in energy beside many of their compounds, so one that has been made can seem unstable, most of all where that element is among its competing phases.", "r²SCAN can give a metal moments that are too large, or that the real one lacks, and can choose the wrong order."], "values": {"anisotropy_constant_MJ_per_m3": -0.65, "anisotropy_energy_meV_per_magnetic_atom": -0.079, "easy_plane_at_right_angles_to": "c", "direction_is_clear_of_the_k_point_error": true, "orbital_moments_μB": {"spins along c": {"Y1": -0.01, "Mn": 0.009, "Co": 0.074}, "spins along a": {"Y1": -0.008, "Mn": 0.014, "Co": 0.066}}}, "structure": {"cell": {"a": 5.094, "c": 6.908}, "sites": [["Y", "1a", 0, 0, 0], ["Y", "1b", 0, 0, 0.5], ["Mn", "2c", "1/3", "2/3", 0], ["Co", "6i", 0.5, 0, 0.294], ["B", "2d", "1/3", "2/3", 0.5]], "relaxed_in": "r²SCAN", "starting_structure": "a calculated one, made by putting other elements into a structure from the Materials Project or the Crystallography Open Database and relaxing it with the learned potential PET-OMat"}, "ground_state": {"method": "r²SCAN", "program": "dft", "energy_above_hull_meV_per_atom": 57, "magnetic_order": "antiferromagnetic"}, "notes_on_the_results": {"notes": ["Spin–orbit coupling is added to the collinear state by second variation. In r²SCAN the spin moments within atomic spheres are Y1 ±0.23, Mn ±3.43, Co ±1.39 μB. The magnetic atoms are taken to be those of Mn and Co.", "The spins lie in the plane at right angles to c. Along c they cost 0.079 meV per magnetic atom more, so K = −0.65 MJ/m³, to within about 0.05 from the k-points and how they are summed.", "In meV per magnetic atom, the energy along a less that along c is made of −0.024 from spin–orbit coupling in second variation with smearing, −0.012 from removing the smearing and −0.042 from the dipolar fields between the atoms (without a sample's shape). Half the change in each element's spin–orbit energy is Y +0.001, Mn −0.044, Co +0.019, B +0.000. That splits what two elements cause together equally between them, and would add up to the first part if second order were exact. The shares leave out what removing the smearing adds, so they are at best a rough guide to which element causes the anisotropy.", "Orbital moments are means over a site's atoms, projected on orthogonalised (Löwdin) atomic orbitals, in second variation, and positive where parallel to the atom's spin.", "The dipolar part is summed over the spin density of the run without spin–orbit coupling. It leaves out each atom's field on itself, taking an atom to be all the points that lie nearest to it. With touching spheres as the atoms, it would be −0.041 meV per magnetic atom, in place of −0.042.", "In its projected form, r²SCAN sees the spin density only along the direction that is being tested, so a tilt of the spins away from that direction has no exchange field. Symmetry lets the spins cant when they lie along some of these directions. The projected form leaves out the energy of that canting, which can exceed the whole anisotropy, and reverse its sign.", "The finest k-mesh has 5,184 points. The directions' energies are summed on it by tetrahedra, which have no smearing but converge more slowly with the k-mesh. The density, the spin and orbital moments and the elements' shares have a Gaussian smearing of 0.1 eV. The PAW data and the cutoff, of 561 eV, are the defaults of the DFT code."]}, "run_times": {"this_property": ["r²SCAN single point (24 atoms, 192 k-points, spin-polarised): 44 s on 8 vCPUs (Intel Xeon).", "NumPy and SciPy, dipolar sum over the spin density: 15 s on 8 vCPUs (Intel Xeon).", "r²SCAN single point with force-theorem magnetic anisotropy, continued from the converged state, 2 runs (24 atoms, 192 k-points, spin-polarised): 6.0 min (1,536-point k-mesh for the non-self-consistent bands) and 13 min (5,184-point k-mesh for the non-self-consistent bands) on 8 vCPUs (Intel Xeon).", "Together these used 2.6 vCPU-hours."]}}